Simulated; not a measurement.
{"formula": "Gd2GeO5", "space_group": "P2_1/c", "property": "magnetic ground state among collinear orders", "method": {"name": "r²SCAN", "program": "dft", "known_error": "On compounds whose moments are Gd's in our tests, it told rightly whether a magnet has a net moment or is an antiferromagnet in 74 of 88, and gave a net moment to 14 of the 68 antiferromagnets."}, "notes": ["The moments are spins alone, and a site's is that within a sphere whose radius is about 0.4 of its atom's shortest bond.", "A label such as Gd1 counts that element's sites, in the structure's order.", "The gap in r²SCAN is typically 20 to 30% too narrow, by our tests."], "caution": "Some of these results are doubtful; see the notes after them.", "structure": {"cell": {"a": 9.333, "b": 7.087, "c": 6.841, "beta": 104.98}, "sites": [["Gd", "4e", 0.0256, 0.127, 0.2313], ["Gd", "4e", 0.3671, 0.1356, 0.0446], ["Ge", "4e", 0.3018, 0.5911, 0.0232], ["O", "4e", 0.1099, 0.635, 0.9928], ["O", "4e", 0.1105, 0.1171, 0.9332], ["O", "4e", 0.2848, 0.0816, 0.3275], ["O", "4e", 0.3908, 0.7034, 0.494], ["O", "4e", 0.39, 0.0599, 0.7194]], "relaxed_in": "r²SCAN", "starting_structure": "a calculated one from the Materials Project"}, "values": {"magnetic_order": "antiferromagnetic", "kind_of_order_is_decided_in_this_method": false, "net_moment_μB_per_formula_unit": 0.0, "site_moments_μB": {"Gd1": [6.85, -6.85], "Gd2": [6.86, -6.86]}, "list_of_orders": [{"order": "spins opposed in none of the Gd2–Gd2 pairs at 3.32 Å, all of the Gd1–Gd1 pairs at 3.56 Å, all at 3.59 Å, all of the Gd1–Gd2 pairs at 3.73 Å and none of the Gd2–Gd2 pairs at 4.80 Å", "energy_meV_per_magnetic_atom": -2.3}, {"order": "the ground state's order (spins opposed in all of the Gd2–Gd2 pairs at 3.32 Å, all of the Gd1–Gd1 pairs at 3.56 Å, all at 3.59 Å, all of the Gd1–Gd2 pairs at 3.73 Å and all of the Gd2–Gd2 pairs at 4.80 Å)", "energy_meV_per_magnetic_atom": -2.2}, {"order": "spins opposed in half of the Gd2–Gd2 pairs at 3.32 Å, all of the Gd1–Gd1 pairs at 3.56 Å, all at 3.59 Å, 3/4 of the Gd1–Gd2 pairs at 3.73 Å and half of the Gd2–Gd2 pairs at 4.80 Å", "energy_meV_per_magnetic_atom": -2.1}, {"order": "parallel spins", "energy_meV_per_magnetic_atom": 0}]}, "ground_state": {"method": "r²SCAN", "program": "dft", "energy_above_hull_meV_per_atom": 0}, "notes_on_the_results": {"notes": ["By their coarse meshes of k-points, the list's energies can be several meV off.", "The magnetic order is undecided, since the lowest states are too close to rank with confidence. One of them has a net moment of 3.5 μB per formula unit, and the values are for another. Spins are opposed in all of the Gd2–Gd2 pairs at 3.32 Å and in all of the Gd1–Gd1 pairs at 3.56 Å.", "This is the lowest state found from 52 collinear starts. The list's distances and energies, per Gd, are from rougher runs with fewer k-points, on the structure relaxed from parallel spins. With the full k-points, and relaxed only where that promised a gain, this state lies 2.2 meV per Gd below parallel spins. The order that is lowest in the list has no final run to set against this one, so the pattern of the opposed spins is in doubt. The list leaves out further states, from −2.1 up."]}}